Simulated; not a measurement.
{"formula": "La3Al2VO9", "space_group": "C2/m", "property": "magnetic ground state among collinear orders", "method": {"name": "r²SCAN+U (U = 1 eV on V)", "program": "dft", "known_error": "On oxides and halides with a U in our tests, it told rightly whether a magnet has a net moment or is an antiferromagnet in 158 of 184, missed measured ordered moments by 0.3 μB on average, and gave an order to 10 of 11 that really have none. Its competing phases and elements may have used one too. Put on one zero, their energies agreed within 0.13 meV per atom in nine of ten, but about one magnetic run in fifty ended in another state."}, "notes": ["The moments are spins alone, and a site's is that within a sphere whose radius is about 0.4 of its atom's shortest bond.", "In our tests on oxides, the gap in r²SCAN with a U missed measured ones by 0.5 eV on average, and was about as often too wide as too narrow.", "With a U, an order of the d orbitals can distort a crystal far more than it really does."], "caution": "Some of these results are doubtful; see the notes after them.", "structure": {"cell": {"a": 9.41, "b": 5.389, "c": 6.648, "beta": 90.85}, "sites": [["La", "2a", 0, 0, 0], ["La", "4i", 0.3326, 0, 0.6675], ["Al", "4i", 0.3343, 0, 0.1617], ["V", "2c", 0, 0, 0.5], ["O", "2b", 0, 0.5, 0], ["O", "4e", 0.25, 0.25, 0], ["O", "4i", 0.1765, 0, 0.3308], ["O", "8j", 0.0805, 0.2552, 0.6753]], "relaxed_in": "r²SCAN+U (U = 1 eV on V)", "starting_structure": "a calculated one from the Alexandria database"}, "values": {"magnetic_order": "antiferromagnetic", "kind_of_order_is_decided_in_this_method": true, "net_moment_μB_per_formula_unit": 0.0, "site_moments_μB": {"V": [1.45, -1.45]}, "list_of_orders": [{"order": "the ground state's order (spins opposed in 2/3 of the V–V pairs at 5.40 Å and all at 6.67 Å)", "energy_meV_per_magnetic_atom": -2.4}, {"order": "spins opposed in 2/3 of the V–V pairs at 5.40 Å and none at 6.67 Å", "energy_meV_per_magnetic_atom": -2.2}, {"order": "spins opposed in none of the V–V pairs at 5.40 Å and all at 6.67 Å", "energy_meV_per_magnetic_atom": -0.3}, {"order": "parallel spins", "energy_meV_per_magnetic_atom": 0}]}, "ground_state": {"method": "r²SCAN+U", "program": "dft", "energy_above_hull_meV_per_atom": 24}, "notes_on_the_results": {"notes": ["By their coarse meshes of k-points, the list's energies can be several meV off.", "The crystal's relaxation began in space group P-3m1 with 15 atoms in the primitive cell, and didn't keep that symmetry.", "Spins are parallel out to 5.39 Å, and opposed in all of the V–V pairs at 5.42 Å and in all at 6.65 Å.", "This is the lowest state found from five collinear starts. The list's distances and energies, per V, are from rougher runs with fewer k-points, on the structure to which parallel spins first relaxed. With the two compared states relaxed and with the full k-points, this state lies 8.3 meV per V below parallel spins. The list leaves out the state without moments, which lies at +1633.", "Parallel spins gain 9.7 meV per V by a distortion that changes the crystal's symmetry, to which an opposed order led, and the comparison allows for that.", "The electrons with a U may settle in several states, and this is the lowest that a search found in this cell. The orbitals with a U have less symmetry than the starting structure, and the atoms were free to follow."]}}